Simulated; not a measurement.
{"formula": "Mg2FeCo3", "space_group": "R-3m", "property": "Bader charges", "method": {"name": "r²SCAN, with Bader's analysis of the density", "program": "our DFT code", "known_error": "In our tests on over 100 crystals, our DFT code's and VASP's mean charges of an element differed by 0.01 e in the median, and by about 0.3 e at most, in perchlorates, where our DFT code's match a calculation with all the electrons."}, "notes": ["A Bader charge is not an oxidation state: in a salt it's usually smaller, and in an alloy it also counts how the atoms share the space.", "Our own script averages the atoms' charges, and gives any maximum of the density on a bond between two like atoms of a non-metal or metalloid to those atoms.", "Electrons between the atoms, as in an electride, count as an atom's unless the density has a maximum there.", "The remaining notes are on the crystal's structure and ground state.", "r²SCAN puts the magnetic metals Cr, Fe and Co too low in energy beside many of their compounds, so one that has been made can seem unstable, most of all where that element is among its competing phases.", "r²SCAN can give a metal moments that are too large, or that the real one lacks, and can choose the wrong order."], "values": {"mean_charges_e": {"Mg": 1.58, "Fe": -0.51, "Co": -0.88}, "mean_basin_volumes_Å3": {"Mg": 5.7, "Fe": 16.8, "Co": 17.7}}, "structure": {"cell": {"a": 4.862, "c": 11.921}, "sites": [["Mg", "6c", 0, 0, 0.3767], ["Fe", "3a", 0, 0, 0], ["Co", "9d", 0.5, 0, 0.5]], "relaxed_in": "r²SCAN", "starting_structure": "a calculated one from the Alexandria database"}, "ground_state": {"method": "r²SCAN", "program": "our DFT code", "energy_above_hull_meV_per_atom": 99, "magnetic_order": "ferromagnetic"}, "run_times": {"this_property": ["Our DFT code, r²SCAN single point with Bader charges (6 atoms, 10×10×10 k-mesh, spin-polarised): 61 s on 4 vCPUs (AMD EPYC)."]}}